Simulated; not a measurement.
{"formula": "Fe2PtAu", "space_group": "Pmmm", "property": "plasma frequency and Fermi velocity", "method": {"name": "r²SCAN", "program": "The DFT code and BoltzTraP2 26.3.1", "known_error": "In our tests on 28 metals, its plasma frequencies missed the measured ones by 13% in the median and were mostly too high, most of all in the magnets Fe and FeSn, at 1.7 and 2.6 times the measured."}, "notes": ["BoltzTraP2 interpolated the bands from 560 irreducible k-points. The sums over the Fermi surface are at 300 K, without spin–orbit coupling. The plasma frequency is Drude's, unscreened. All electrons are taken to have one mean free path λ, which isn't calculated. Correlations that make electrons heavier are left out.", "These are the figures of the magnetic order that is given, and can change much with that order.", "The remaining notes are on the crystal's structure and ground state.", "r²SCAN puts the magnetic metals Cr, Fe and Co too low in energy beside many of their compounds, so one that has been made can seem unstable, most of all where that element is among its competing phases.", "r²SCAN can give a metal moments that are too large, or that the real one lacks, and can choose the wrong order."], "values": {"plasma_frequency_eV": 6.36, "rms_fermi_velocity_1e5_m_per_s": 6.78, "resistivity_times_mean_free_path_1e-16_ohm_m2": 10.3, "lowest_plasma_frequency_eV": 5.88, "highest_plasma_frequency_eV": 6.62, "resistivity_times_mean_free_path_along_best_axis_1e-16_ohm_m2": 8.43, "resistivity_times_mean_free_path_along_worst_axis_1e-16_ohm_m2": 14.4, "spin_polarisation_of_current_percent": 55}, "structure": {"cell": {"a": 2.75, "b": 3.856, "c": 5.456}, "sites": [["Fe", "2q", 0, 0, 0.2319], ["Pt", "1f", 0.5, 0.5, 0], ["Au", "1h", 0.5, 0.5, 0.5]], "relaxed_in": "r²SCAN", "starting_structure": "a calculated one from the Alexandria database"}, "ground_state": {"method": "r²SCAN", "program": "dft", "energy_above_hull_meV_per_atom": 64, "magnetic_order": "ferromagnetic"}, "notes_on_the_results": {"notes": ["The plasma frequency is 6.62 eV along b, 6.55 along a and 5.88 along c, with a root mean square of 6.36.", "The resistivity times λ is 8.43 × 10⁻¹⁶ Ω m² along a, 9.83 along b and 14.4 along c, with a harmonic mean of 10.3.", "The mean plasma frequency is 5.59 eV for the majority spin and 3.03 eV for the minority spin, which add in squares. In these sums the two spins have 0.11 and 0.38 states per eV and atom, with root-mean-square velocities of 12.5 and 3.68 × 10⁵ m/s. With one relaxation time, the current's spin polarisation is 55%, in favour of the majority spin."]}, "run_times": {"this_property": ["r²SCAN single point with band energies, 3 runs (4 atoms, 3,564 k-points, spin-polarised): from 18 s (bands at 220 k-points) to 19 s (bands at 560 k-points) on 16 vCPUs (AMD EPYC), summing to 55 s.", "BoltzTraP2, band interpolation and Boltzmann transport, 2 runs (4 atoms): 23 s (11 bands, 560 irreducible k-points) and 25 s (10 bands, 220 irreducible k-points) on 4 vCPUs (Intel Xeon).", "Together these used 18 vCPU-minutes."]}}